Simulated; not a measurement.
{"material": "amorphous SiO₂/largely crystalline HfO₂ with an oxide layer of 75% Yb and 25% Mg", "family": "dipole layers between amorphous silica and largely crystalline hafnia", "design": {"dopant": "Mg", "codopant": "Yb", "share": 75}, "added_cations_1e14_per_cm2": {"Mg": 1.81, "Yb": 5.44}, "method": "Learned potentials made this structure. NEP89 quenched the two films, and PET-MAD relaxed them, and then, with every mass set to 25 u, melted the middle of the stack at 5000 K, held it at 3200 K for 4.5 ps, cooled it to 1400 K in 9 ps and then to 100 K, and relaxed it. r²SCAN in VASP at 420 eV (PAW, Γ point, dipole correction) then relaxed it for up to 12 steps, towards 0.12 eV/Å. Atoms tagged 0 stayed where the potentials put them, and those tagged 2 moved as one body. A threshold shift is the vacuum step of a blank, which is the same stack with a layer of HfO₂, less this stack's. The learned potential is poor for open 4f shells, so it melted Lu in place of Yb, and only the DFT relaxation tells the two apart. There Yb is trivalent, with its 4f electrons held in the core, so their levels are left out of the gap. Our DFT code has no PAW file of Eu, Gd or Yb with 4f in the core, so VASP calculated these cells. The undoped ones are our DFT code's.", "check_against_measurements": "This method missed its check: for six elements, differences between mean shifts were 0.32 V off, where 0.25 was allowed and predicting no change gives 0.44. That supports a large change's direction, and not its size. The other quantities are unchecked. No measured shift was compared for Yb.", "limits": "There is no silicon channel, gate metal or fixed charge, and the layer was put at the interface by hand. The potentials have no explicit long-range electrostatics. PET-MAD's energies favour large dipoles more than r²SCAN's do, so it probably exaggerates differences between layers. The slab's free faces can set its gap. The melt's height is fixed by an assumed volume for each oxide, which the added thickness mostly repeats.", "note": "This is one small glass. Its step scatters from glass to glass by 0.6 to 1.2 V, depending on the layer, so only the mean of many is a prediction. A state's shares are of its weight inside VASP's PAW spheres, and another division would give other shares.", "zero_of_the_shifts": "The blank only adds HfO₂ to HfO₂, which should shift nothing, yet its vacuum step lies 0.26 ± 0.05 V from that of the stack with no layer, for an unknown cause. So the zero of these shifts is unsure by about that much, and those from the blank were mostly more negative than the measured ones.", "threshold_shift_of_all_cells_V": {"mean": -0.277, "standard_error": 0.067, "cells": 126, "mean_from_the_stack_with_no_layer": -0.003}, "r2SCAN": {"vacuum_step_hafnia_less_silica_eV": -1.215, "slab_gap_eV": 4.092, "highest_filled_state_shares": {"O": 0.96, "Si": 0.01, "Hf": 0.02, "Yb": 0.01, "Mg": 0.01}, "lowest_empty_state_shares": {"O": 0.12, "Si": 0.0, "Hf": 0.87, "Yb": 0.0, "Mg": 0.0}, "threshold_shift_V": -0.474, "largest_force_left_eV_per_angstrom": 0.092, "dopants": {"Mg": {"effective_coordination_number": 3.95, "oxygen_bond_angstrom": 2.008, "share_of_its_oxygens_on_Si": 0.78, "share_of_its_oxygens_on_Hf": 0.22}, "Yb": {"effective_coordination_number": 4.91, "oxygen_bond_angstrom": 2.17, "share_of_its_oxygens_on_Si": 0.36, "share_of_its_oxygens_on_Hf": 0.64}}, "Si_O_Si_bridges": 42, "oxygens_on_one_Si": 12, "O_O_bonds": 0}, "structure_from_the_learned_potentials": {"cell_angstrom": [10.5, 10.5, 29.0], "elements": "O O O O O O O O O Si O O Si Si O Si Si Si O O O O O O O Si O O O O O Si O O O O O O O O O O Si Si Si O Si O O O Si O O O Si Si O O Si Si Si O Si O Si Si O O Si O Si Si O Hf O O O O O O O Hf Hf O O O Hf Hf O Hf O O O Hf Hf O Hf O O O Hf O O O O O O Hf O O O O Hf O O Hf O Hf Hf O O O O Hf O Hf O O O O O Hf O Hf Hf O Hf Hf O Hf O Hf O O Yb O O Yb Mg O O Yb O Yb O O O Mg O O O Yb Yb", "tags": "1001000100101011101011011101100011011110001100100000001011101111101100002221211212211121211222111111121212112122211111221221121112222212212221221111111111111111111", "positions_angstrom": [[2.878, 1.63, 10.604], [7.977, 2.748, 6.971], [0.426, 9.484, 7.554], [9.917, 5.0, 16.328], [2.584, 2.646, 5.844], [4.185, 0.449, 6.305], [9.515, 9.741, 5.367], [1.675, 5.912, 9.971], [2.039, 4.202, 7.87], [7.746, 1.691, 8.167], [8.222, 6.226, 14.523], [6.371, 1.012, 7.71], [2.108, 0.683, 9.533], [0.568, 9.525, 5.927], [3.391, 10.333, 12.614], [5.29, 5.013, 9.821], [1.425, 6.313, 11.528], [9.56, 9.828, 8.341], [4.781, 8.169, 10.457], [1.297, 8.131, 5.43], [8.582, 6.393, 10.076], [2.846, 9.735, 9.544], [8.597, 4.931, 5.73], [8.224, 8.203, 11.92], [7.673, 2.188, 9.717], [0.036, 3.727, 12.476], [0.085, 3.268, 6.342], [9.838, 4.12, 13.885], [4.831, 3.643, 10.629], [8.351, 9.051, 7.586], [9.152, 0.88, 8.171], [5.559, 10.349, 6.963], [5.049, 0.249, 10.532], [0.048, 7.268, 11.53], [2.138, 6.81, 7.605], [2.505, 7.173, 12.28], [9.538, 9.027, 9.772], [8.913, 1.12, 11.911], [1.132, 4.824, 12.138], [9.245, 4.48, 8.314], [2.243, 1.184, 7.996], [7.773, 6.522, 7.681], [9.218, 7.739, 10.718], [9.694, 5.533, 14.754], [9.147, 3.828, 6.805], [1.614, 5.299, 5.547], [3.976, 0.924, 11.57], [8.038, 7.598, 5.344], [1.598, 0.23, 5.594], [6.657, 4.666, 8.941], [1.607, 3.85, 6.352], [4.051, 5.562, 8.864], [10.165, 6.702, 6.71], [6.602, 9.758, 5.823], [8.201, 2.49, 11.201], [1.216, 6.734, 6.27], [0.625, 0.624, 10.293], [3.076, 4.622, 15.211], [4.472, 9.457, 9.644], [2.69, 1.112, 6.427], [5.4, 3.387, 12.13], [5.103, 6.142, 15.455], [0.1, 0.815, 11.852], [5.865, 5.822, 11.066], [4.66, 4.712, 14.824], [8.066, 5.465, 8.861], [4.659, 1.996, 12.584], [0.298, 10.074, 12.882], [8.619, 6.443, 6.308], [5.19, 9.317, 8.195], [2.451, 5.576, 8.618], [8.099, 9.102, 5.974], [5.548, 3.892, 21.838], [4.079, 7.393, 23.226], [2.783, 2.146, 23.601], [2.615, 9.092, 14.983], [5.225, 9.142, 23.651], [10.1, 0.214, 15.93], [1.475, 4.018, 17.769], [8.078, 3.894, 21.649], [5.085, 4.498, 13.278], [6.665, 5.642, 22.129], [1.414, 2.145, 22.126], [1.804, 2.109, 19.994], [6.794, 5.727, 19.912], [4.521, 7.82, 18.37], [1.416, 9.144, 22.124], [1.683, 0.234, 15.832], [10.476, 2.142, 23.652], [2.556, 0.268, 19.473], [0.654, 2.197, 12.55], [2.784, 9.147, 23.598], [2.782, 5.648, 23.6], [4.078, 0.392, 23.228], [5.874, 3.963, 19.29], [4.038, 3.133, 18.284], [2.567, 3.932, 19.502], [1.696, 0.031, 17.709], [7.456, 8.016, 17.511], [6.85, 3.687, 17.671], [5.695, 9.446, 18.178], [2.828, 7.394, 21.641], [1.989, 8.939, 19.99], [5.223, 5.642, 23.651], [4.384, 0.186, 18.901], [8.033, 5.645, 23.605], [9.122, 9.509, 18.968], [6.677, 2.151, 16.362], [0.298, 3.895, 21.839], [6.653, 2.208, 20.019], [0.299, 7.395, 21.838], [10.477, 9.144, 23.651], [9.329, 7.394, 23.231], [0.004, 7.767, 16.902], [8.428, 9.019, 14.973], [3.073, 3.028, 16.42], [6.549, 0.825, 14.766], [0.436, 6.035, 17.814], [4.077, 3.892, 23.229], [8.079, 0.394, 21.647], [5.187, 9.047, 16.234], [8.035, 2.146, 23.606], [8.08, 7.393, 21.647], [9.243, 9.157, 16.988], [4.143, 5.281, 19.656], [6.666, 2.144, 22.131], [1.541, 5.684, 19.921], [7.038, 0.545, 17.683], [9.425, 1.931, 18.669], [2.828, 0.394, 21.643], [5.55, 0.394, 21.839], [9.331, 0.392, 23.23], [0.3, 0.394, 21.835], [1.414, 5.646, 22.125], [3.111, 7.108, 19.567], [5.225, 2.143, 23.656], [6.666, 9.144, 22.129], [8.17, 0.763, 19.46], [5.552, 7.393, 21.838], [9.328, 3.893, 23.233], [8.034, 9.146, 23.604], [7.915, 7.364, 19.49], [2.826, 3.894, 21.645], [10.476, 5.644, 23.654], [6.106, 7.652, 11.86], [9.388, 3.593, 11.294], [5.142, 3.358, 15.63], [8.603, 0.572, 14.312], [2.086, 8.89, 12.99], [6.726, 9.115, 19.951], [1.308, 2.251, 15.785], [4.73, 10.249, 14.436], [2.3, 6.801, 17.717], [10.103, 2.831, 16.897], [5.66, 8.422, 13.734], [3.577, 1.143, 15.788], [9.515, 6.378, 19.091], [9.396, 7.881, 13.552], [6.986, 2.982, 12.135], [8.455, 2.339, 15.62], [0.215, 6.669, 14.292], [6.778, 7.574, 15.349], [3.59, 7.549, 16.228]]}, "structure_after_r2SCAN": {"cell_angstrom": [10.5, 10.5, 29.0], "elements": "O O O O O O O O O Si O O Si Si O Si Si Si O O O O O O O Si O O O O O Si O O O O O O O O O O Si Si Si O Si O O O Si O O O Si Si O O Si Si Si O Si O Si Si O O Si O Si Si O Hf O O O O O O O Hf Hf O O O Hf Hf O Hf O O O Hf Hf O Hf O O O Hf O O O O O O Hf O O O O Hf O O Hf O Hf Hf O O O O Hf O Hf O O O O O Hf O Hf Hf O Hf Hf O Hf O Hf O O Yb O O Yb Mg O O Yb O Yb O O O Mg O O O Yb Yb", "tags": "1001000100101011101011011101100011011110001100100000001011101111101100002221211212211121211222111111121212112122211111221221121112222212212221221111111111111111111", "positions_angstrom": [[2.895, 1.59, 10.558], [7.977, 2.748, 6.971], [0.426, 9.484, 7.554], [9.767, 4.826, 16.255], [2.584, 2.646, 5.844], [4.185, 0.449, 6.305], [9.515, 9.741, 5.367], [1.657, 5.892, 9.96], [2.039, 4.202, 7.87], [7.746, 1.691, 8.167], [8.131, 6.087, 14.424], [6.371, 1.012, 7.71], [2.094, 0.653, 9.508], [0.568, 9.525, 5.927], [3.327, 10.271, 12.546], [5.281, 4.98, 9.805], [1.425, 6.261, 11.524], [9.56, 9.828, 8.341], [4.677, 8.037, 10.366], [1.297, 8.131, 5.43], [8.572, 6.398, 10.078], [2.808, 9.694, 9.508], [8.597, 4.931, 5.73], [8.238, 8.201, 11.909], [7.642, 2.173, 9.711], [0.025, 3.668, 12.417], [0.085, 3.268, 6.342], [9.77, 3.985, 13.811], [4.845, 3.577, 10.56], [8.351, 9.051, 7.586], [9.152, 0.88, 8.171], [5.559, 10.349, 6.963], [5.04, 0.119, 10.539], [0.064, 7.251, 11.528], [2.138, 6.81, 7.605], [2.512, 7.09, 12.3], [9.543, 9.013, 9.762], [8.91, 1.088, 11.874], [1.111, 4.778, 12.115], [9.245, 4.48, 8.314], [2.243, 1.184, 7.996], [7.773, 6.522, 7.681], [9.239, 7.736, 10.715], [9.589, 5.374, 14.692], [9.147, 3.828, 6.805], [1.614, 5.299, 5.547], [3.962, 0.854, 11.531], [8.038, 7.598, 5.344], [1.598, 0.23, 5.594], [6.657, 4.666, 8.941], [1.607, 3.85, 6.352], [4.051, 5.562, 8.864], [10.165, 6.702, 6.71], [6.602, 9.758, 5.823], [8.195, 2.466, 11.182], [1.216, 6.734, 6.27], [0.612, 0.59, 10.252], [2.982, 4.513, 15.098], [4.42, 9.374, 9.613], [2.69, 1.112, 6.427], [5.391, 3.316, 12.069], [5.027, 6.006, 15.375], [0.097, 0.785, 11.812], [5.861, 5.762, 11.066], [4.571, 4.587, 14.73], [8.066, 5.465, 8.861], [4.674, 1.914, 12.523], [0.305, 10.058, 12.851], [8.619, 6.443, 6.308], [5.19, 9.317, 8.195], [2.451, 5.576, 8.618], [8.099, 9.102, 5.974], [5.411, 3.696, 21.624], [3.942, 7.196, 23.011], [2.646, 1.949, 23.386], [2.51, 8.973, 14.845], [5.088, 8.946, 23.437], [9.984, 0.092, 15.825], [1.367, 3.832, 17.585], [7.941, 3.697, 21.434], [5.012, 4.42, 13.192], [6.528, 5.446, 21.915], [1.277, 1.949, 21.911], [1.682, 1.919, 19.792], [6.655, 5.535, 19.725], [4.4, 7.649, 18.217], [1.278, 8.948, 21.909], [1.562, 0.11, 15.641], [10.339, 1.946, 23.438], [2.424, 0.08, 19.278], [0.681, 2.165, 12.459], [2.647, 8.951, 23.384], [2.645, 5.452, 23.385], [3.941, 0.196, 23.014], [5.732, 3.781, 19.124], [3.916, 2.953, 18.115], [2.439, 3.741, 19.311], [1.591, -0.14, 17.51], [7.338, 7.866, 17.356], [6.724, 3.526, 17.526], [5.564, 9.272, 18.013], [2.692, 7.198, 21.427], [1.862, 8.753, 19.786], [5.086, 5.445, 23.437], [4.249, 0.009, 18.714], [7.896, 5.449, 23.39], [8.988, 9.36, 18.827], [6.567, 1.996, 16.223], [0.161, 3.698, 21.625], [6.508, 2.019, 19.829], [0.162, 7.198, 21.624], [10.34, 8.948, 23.437], [9.192, 7.197, 23.017], [-0.138, 7.597, 16.804], [8.338, 8.874, 14.885], [2.953, 2.877, 16.253], [6.45, 0.666, 14.66], [0.311, 5.867, 17.7], [3.94, 3.695, 23.015], [7.942, 0.198, 21.432], [5.049, 8.87, 16.089], [7.898, 1.949, 23.392], [7.943, 7.196, 21.432], [9.143, 9.015, 16.871], [4.002, 5.105, 19.465], [6.529, 1.948, 21.917], [1.409, 5.493, 19.721], [6.904, 0.378, 17.52], [9.288, 1.764, 18.511], [2.691, 0.198, 21.428], [5.413, 0.198, 21.624], [9.194, 0.196, 23.015], [0.163, 0.198, 21.62], [1.277, 5.449, 21.911], [2.988, 6.924, 19.372], [5.088, 1.946, 23.441], [6.529, 8.947, 21.914], [8.029, 0.596, 19.281], [5.415, 7.196, 21.623], [9.191, 3.697, 23.018], [7.897, 8.95, 23.389], [7.765, 7.167, 19.308], [2.689, 3.698, 21.43], [10.339, 5.448, 23.439], [6.101, 7.64, 11.735], [9.386, 3.561, 11.226], [5.032, 3.206, 15.496], [8.498, 0.419, 14.205], [2.024, 8.832, 12.876], [6.588, 8.926, 19.768], [1.205, 2.112, 15.592], [4.639, 10.108, 14.347], [2.169, 6.633, 17.539], [10.003, 2.64, 16.743], [5.627, 8.327, 13.609], [3.462, 0.999, 15.647], [9.382, 6.219, 18.957], [9.314, 7.705, 13.542], [6.986, 2.945, 12.125], [8.334, 2.19, 15.485], [0.139, 6.5, 14.265], [6.678, 7.443, 15.241], [3.442, 7.383, 16.052]]}, "run_times": ["melt and quench of 2 cells with the learned potential PET-MAD, 64 runs (163 atoms): 2,110 to 5,695 s each on 4 vCPUs (AMD EPYC, Intel Xeon).", "r²SCAN relaxation in VASP, 128 runs (163 atoms): 940 to 15,876 s each on 16 vCPUs (AMD EPYC, Intel Xeon).", "HSE06 single point in VASP, 4 runs (163 atoms): 1,570 to 2,206 s each on 16 vCPUs (AMD EPYC)."]}